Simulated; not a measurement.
{"formula": "Sr2Pd2Ag3", "space_group": "C2/m", "property": "plasma frequency and Fermi velocity", "method": {"name": "r²SCAN", "program": "The DFT code and BoltzTraP2 26.3.1", "known_error": "In our tests on 28 metals, its plasma frequencies missed the measured ones by 13% in the median and were mostly too high, most of all in the magnets Fe and FeSn, at 1.7 and 2.6 times the measured."}, "notes": ["BoltzTraP2 interpolated the bands from 2806 irreducible k-points. The sums over the Fermi surface are at 300 K, without spin–orbit coupling. The plasma frequency is Drude's, unscreened. All electrons are taken to have one mean free path λ, which isn't calculated. Correlations that make electrons heavier are left out."], "values": {"plasma_frequency_eV": 4.01, "rms_fermi_velocity_1e5_m_per_s": 6.3, "resistivity_times_mean_free_path_1e-16_ohm_m2": 20.3, "lowest_plasma_frequency_eV": 3.61, "highest_plasma_frequency_eV": 4.33, "resistivity_times_mean_free_path_along_best_axis_1e-16_ohm_m2": 17.3, "resistivity_times_mean_free_path_along_worst_axis_1e-16_ohm_m2": 24.2}, "structure": {"cell": {"a": 10.355, "b": 4.279, "c": 7.247, "beta": 99.49}, "sites": [["Sr", "4i", 0.3766, 0, 0.6691], ["Pd", "4i", 0.0866, 0, 0.662], ["Ag", "2a", 0, 0, 0], ["Ag", "4i", 0.3103, 0, 0.1049]], "relaxed_in": "r²SCAN", "starting_structure": "a calculated one from the Alexandria database"}, "ground_state": {"method": "r²SCAN", "program": "dft", "energy_above_hull_meV_per_atom": 60, "magnetic_order": "none"}, "notes_on_the_results": {"notes": ["The plasma frequency is 4.33 eV at 16° from [101], 4.05 along b and 3.61 at 4° from [10−1], with a root mean square of 4.01. On their own k-mesh, these sums have 0.35 states per eV and atom at the Fermi level.", "The resistivity times λ is 17.3 × 10⁻¹⁶ Ω m² at 21° from [101], 20.6 along b and 24.2 along [10−1], with a harmonic mean of 20.3."]}, "run_times": {"this_property": ["r²SCAN single point with band energies, 9 runs (7 atoms, 300 k-points): from 12 s (bands at 396 k-points) to 25 s (bands at 936 k-points) on 16 vCPUs (AMD EPYC), summing to 2.6 min.", "BoltzTraP2, band interpolation and Boltzmann transport, 4 runs (7 atoms, 4 bands): from 7 s (988 irreducible k-points) to 68 s (2,806 irreducible k-points) on 4 vCPUs, summing to 93 s.", "Together these used 48 vCPU-minutes."]}}